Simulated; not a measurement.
{"formula": "Rb2ZrF6", "space_group": "P-3m1", "property": "relaxed structure and ground state", "method": {"name": "vdW-DF3-opt2", "program": "VASP 6.6.1", "in_general": "The crystal is relaxed with density functional theory in VASP, a plane-wave PAW code, using vdW-DF3-opt2, a nonlocal van der Waals functional, with spin. DFT starts from a learned potential's guess (PET-MAD or PET-OMat) where that lies near the starting structure, and from the starting structure too where the guess goes far. A few collinear magnetic orders are tried wherever a moment survives, and the relaxation keeps the starting symmetry unless such an order lowers it. All this is at 0 K, for perfectly ordered crystals, without zero-point energy, spin–orbit coupling or a Hubbard U. VASP gives the energies, forces and stresses, and our own optimiser moves the atoms and the cell, with the stress corrected for the finite cutoff."}, "structure": {"cell": {"a": 6.099, "c": 4.746}, "sites": [["Rb", "2d", "1/3", "2/3", 0.2987], ["Zr", "1a", 0, 0, 0], ["F", "6i", 0.1603, 0.8397, 0.7677]], "relaxed_in": "vdW-DF3-opt2", "starting_structure": "a measured one from the Crystallography Open Database", "before_relaxation": {"space_group": "P-3m1", "cell": {"a": 6.16, "c": 4.82}, "sites": [["Rb", "2d", "1/3", "2/3", 0.309], ["Zr", "1a", 0, 0, 0], ["F", "6i", 0.167, 0.833, 0.794]]}}, "values": {"volume_Å3_per_atom": 16.99, "density_g_per_cm3": 4.08, "formation_energy_eV_per_atom": -3.559, "band_gap_eV": 6.88, "least_direct_gap_eV": 6.88, "magnetic_order": "none"}, "measured": ["Measured at an unlisted temperature: a = 6.160 Å and c = 4.820 Å (Bode and Teufer, Zeitschrift für anorganische und allgemeine Chemie 283, 18, 1956; COD 1534286). The relaxed volume is 3.5% smaller. In the measured cell, the relaxed fractional coordinates put every atom within 0.15 Å of its measured place."], "notes_on_the_results": {"notes": ["Relaxed Rb₂ZrF₆: space group P-3m1, 9 atoms in the primitive cell, 16.99 Å³ per atom, 4.08 g/cm³", "Neighbours: Rb has 12 F (3 at 2.88, 6 at 3.07 and 3 at 3.11 Å) [RbF₁₂ anticuboctahedron]. Zr has 6 F at 2.02 Å [ZrF₆ octahedron, angles 87 to 93°]. F has 1 Zr at 2.02 Å and 4 Rb (1 at 2.88, 2 at 3.07 and 1 at 3.11 Å). The shortest Rb–Zr distance is 3.80 Å.", "Formation energy: −3.559 eV per atom, from bcc Rb (space group Im-3m), hcp Zr (space group P6_3/mmc) and F₂ molecules.", "Magnetism: no moments survive from a start with parallel spins.", "Band gap (vdW-DF3-opt2): 6.88 eV, direct, at Γ. The valence bands are as high at a point near k = (0, 0.27, 0.33), to within 0.01 eV. Here k is in the reciprocal axes of the conventional cell."]}, "run_times": {"this_calculation": ["VASP, vdW-DF3-opt2 single point, 2 runs (9 atoms): 34 s (36 k-points, spin-polarised, light settings) and 59 s (175 k-points) on 16 vCPUs (Intel Xeon).", "The learned potential PET-OMat, finite-difference Hessian to precondition DFT's relaxation (9 atoms): 8 s on 4 vCPUs (AMD EPYC).", "VASP, vdW-DF3-opt2 relaxation (9 atoms, 36 k-points, 3 steps): 74 s on 16 vCPUs (Intel Xeon).", "VASP, vdW-DF3-opt2 single point with band energies (9 atoms, 80 k-points, bands at 84 k-points): 95 s on 16 vCPUs (Intel Xeon).", "Together these used 70 vCPU-minutes."]}}